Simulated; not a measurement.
{"material": "amorphous SiO₂/largely crystalline HfO₂ with an oxide layer of 50% Lu and 50% Nd", "family": "dipole layers between amorphous silica and largely crystalline hafnia", "design": {"dopant": "Lu", "codopant": "Nd", "share": 50}, "added_cations_1e14_per_cm2": {"Lu": 3.63, "Nd": 3.63}, "method": "Learned potentials made this structure. NEP89 quenched the two films, and PET-MAD relaxed them, and then, with every mass set to 25 u, melted the middle of the stack at 5000 K, held it at 3200 K for 4.5 ps, cooled it to 1400 K in 9 ps and then to 100 K, and relaxed it. r²SCAN in our DFT code at 500 eV (PAW, Γ point, dipole correction) then relaxed it for up to 12 steps, towards 0.12 eV/Å. Atoms tagged 0 stayed where the potentials put them, and those tagged 2 moved as one body. The undoped stacks' and crystalline oxides' values were calculated beforehand in our DFT code, with the same PAW files. A threshold shift is the vacuum step of a blank, which is the same stack with a layer of HfO₂, less this stack's. The learned potential is poor for open 4f shells, so it melted La in place of Nd, and only the DFT relaxation tells the two apart. There Nd is trivalent, with its 4f electrons held in the core, so their levels are left out of the gap.", "check_against_measurements": "This method missed its check: for six elements, differences between mean shifts were 0.32 V off, where 0.25 was allowed and predicting no change gives 0.44. That supports a large change's direction, and not its size. The other quantities are unchecked. No measured shift was compared for Lu. No measured shift was compared for Nd.", "limits": "There is no silicon channel, gate metal or fixed charge, and the layer was put at the interface by hand. The potentials have no explicit long-range electrostatics. PET-MAD's energies favour large dipoles more than r²SCAN's do, so it probably exaggerates differences between layers. The slab's free faces can set its gap. The melt's height is fixed by an assumed volume for each oxide, which the added thickness mostly repeats.", "note": "This is one small glass. Its step scatters from glass to glass by 0.6 to 1.2 V, depending on the layer, so only the mean of many is a prediction. A state's shares are as our DFT code divides it among the atoms, and another division would give other shares.", "caution": "Some of these results are doubtful; see the notes after them.", "zero_of_the_shifts": "The blank only adds HfO₂ to HfO₂, which should shift nothing, yet its vacuum step lies 0.26 ± 0.05 V from that of the stack with no layer, for an unknown cause. So the zero of these shifts is unsure by about that much, and those from the blank were mostly more negative than the measured ones.", "threshold_shift_of_all_cells_V": {"mean": -0.295, "standard_error": 0.064, "cells": 128, "mean_from_the_stack_with_no_layer": -0.03}, "r2SCAN": {"vacuum_step_hafnia_less_silica_eV": -2.147, "slab_gap_eV": 3.817, "highest_filled_state_shares": {"O": 0.89, "Si": 0.01, "Hf": 0.02, "Lu": 0.08, "Nd": 0.0}, "lowest_empty_state_shares": {"O": 0.4, "Si": 0.0, "Hf": 0.6, "Lu": 0.0, "Nd": 0.0}, "threshold_shift_V": 0.203, "largest_force_left_eV_per_angstrom": 0.114, "dopants": {"Lu": {"effective_coordination_number": 5.37, "oxygen_bond_angstrom": 2.208, "share_of_its_oxygens_on_Si": 0.39, "share_of_its_oxygens_on_Hf": 0.56}, "Nd": {"effective_coordination_number": 5.83, "oxygen_bond_angstrom": 2.451, "share_of_its_oxygens_on_Si": 0.56, "share_of_its_oxygens_on_Hf": 0.44}}, "Si_O_Si_bridges": 41, "oxygens_on_one_Si": 14, "O_O_bonds": 0}, "structure_from_the_learned_potentials": {"cell_angstrom": [10.5, 10.5, 29.0], "elements": "O O O O O Si Si O Si Si Si Si O O O O O O Si O O O Si O Si Si O Si Si O O O O O O Si O O O O Si O O O O Si Si Si O O O Si Si Si O O O O O O O Si O O O Si O O Si Si O O Hf Hf O Hf Hf O Hf O O O O O Hf O O O O Hf O O Hf Hf Hf Hf Hf O Hf O O Hf Hf O O O O O O O O Hf O O Hf O Hf O O O O O Hf O O Hf O O O O O Hf O O O O Hf O Hf O O O Hf O Lu O O Nd Lu O O O O O O O Lu O O Nd Lu Nd Nd O", "tags": "11100010101011010011110001001100010111001110101101010011110111000111000021212112221112111112212111112221211122222222222121111112212221112112122211111111111111111111", "positions_angstrom": [[7.391, 0.706, 9.611], [1.089, 7.823, 9.584], [8.093, 8.095, 12.37], [3.056, 2.138, 5.212], [9.836, 2.84, 7.504], [6.588, 8.017, 8.461], [7.805, 6.766, 13.246], [6.633, 6.939, 7.257], [2.621, 8.22, 9.198], [5.746, 5.693, 6.769], [3.271, 4.701, 11.087], [9.728, 3.36, 5.95], [9.265, 9.626, 10.493], [1.999, 1.668, 19.584], [7.892, 8.933, 8.306], [2.852, 3.335, 10.257], [4.562, 0.267, 6.379], [6.863, 2.815, 7.444], [5.804, 6.397, 11.15], [1.078, 2.507, 12.073], [7.598, 2.419, 11.692], [6.404, 7.251, 9.893], [1.737, 2.535, 6.045], [1.404, 1.349, 7.121], [3.181, 6.99, 6.624], [0.78, 6.209, 9.942], [0.522, 5.616, 8.454], [4.098, 9.515, 7.246], [9.242, 9.204, 12.073], [2.855, 0.859, 10.978], [2.936, 9.624, 8.397], [5.341, 8.984, 8.135], [10.031, 4.957, 6.075], [0.09, 8.421, 12.51], [1.696, 6.51, 6.223], [1.829, 2.132, 10.699], [3.45, 8.426, 10.555], [4.06, 9.659, 12.74], [3.284, 7.019, 8.259], [5.412, 4.876, 8.13], [4.032, 0.648, 12.041], [0.689, 1.75, 9.582], [4.769, 5.25, 10.699], [1.871, 3.975, 6.814], [2.232, 5.815, 10.568], [6.883, 3.196, 5.85], [4.021, 4.298, 16.47], [1.206, 8.224, 13.684], [3.531, 8.483, 6.123], [4.486, 3.206, 15.412], [0.426, 2.668, 5.089], [3.718, 8.191, 12.101], [5.512, 3.273, 8.244], [0.095, 1.511, 8.077], [10.152, 5.646, 10.929], [6.963, 5.821, 12.148], [0.872, 7.346, 14.966], [7.287, 9.722, 18.164], [6.562, 4.777, 5.72], [5.562, 0.857, 11.506], [8.919, 10.498, 13.011], [8.536, 10.16, 9.135], [9.449, 0.382, 7.979], [4.343, 6.039, 6.044], [8.344, 2.953, 5.242], [6.646, 1.744, 10.595], [5.713, 2.75, 9.748], [5.071, 7.367, 12.228], [0.892, 5.282, 6.915], [4.426, 1.811, 6.002], [4.299, 2.592, 7.426], [5.72, 2.302, 5.154], [7.397, 1.862, 23.48], [0.519, 2.916, 19.904], [2.144, 0.718, 23.9], [0.189, 8.5, 19.65], [3.896, 1.869, 23.48], [4.238, 9.606, 18.311], [8.977, 0.557, 18.077], [2.141, 5.972, 23.908], [0.394, 3.122, 21.901], [9.144, 8.412, 23.849], [5.63, 4.373, 20.151], [0.21, 9.944, 18.21], [5.655, 0.541, 18.703], [5.649, 0.718, 23.903], [5.72, 7.086, 20.043], [2.21, 4.137, 20.347], [4.073, 1.598, 18.15], [7.374, 3.096, 19.708], [9.241, 1.862, 19.629], [0.392, 5.647, 22.093], [3.892, 7.122, 23.478], [7.082, 8.753, 16.188], [9.145, 9.78, 22.371], [3.809, 2.924, 19.738], [5.501, 5.764, 18.518], [4.112, 4.135, 18.104], [0.44, 3.67, 16.397], [0.496, 4.201, 18.389], [9.142, 5.97, 23.911], [0.393, 1.865, 23.481], [5.645, 9.783, 22.375], [5.727, 9.621, 20.284], [5.644, 5.974, 23.907], [2.117, 9.136, 20.074], [2.407, 4.644, 16.118], [9.524, 5.04, 16.523], [7.396, 0.397, 22.083], [5.643, 3.16, 23.855], [9.145, 3.157, 23.863], [2.143, 9.786, 22.371], [2.141, 8.413, 23.844], [0.393, 8.373, 21.891], [7.395, 7.119, 23.48], [0.393, 0.4, 22.085], [9.144, 4.529, 22.388], [7.403, 3.12, 21.902], [5.64, 8.414, 23.85], [5.693, 9.94, 15.471], [3.895, 8.374, 21.892], [2.147, 1.269, 15.893], [9.43, 5.532, 18.566], [0.506, 7.011, 18.281], [7.45, 4.663, 18.256], [7.342, 8.287, 19.702], [7.18, 7.29, 14.697], [7.399, 8.369, 21.893], [3.893, 5.646, 22.095], [2.6, 9.019, 16.488], [3.897, 0.4, 22.087], [5.644, 4.534, 22.385], [2.146, 3.16, 23.855], [5.127, 5.52, 16.403], [8.992, 7.112, 19.752], [7.208, 1.805, 18.073], [0.392, 7.121, 23.477], [3.681, 6.827, 18.44], [4.013, 8.299, 19.748], [9.143, 0.713, 23.901], [6.907, 7.283, 17.719], [7.396, 5.646, 22.094], [2.141, 4.533, 22.384], [3.896, 3.122, 21.898], [3.44, 10.27, 15.022], [10.054, 1.935, 16.928], [2.542, 7.576, 12.985], [9.537, 3.902, 12.328], [2.688, 3.107, 14.073], [9.019, 9.625, 20.169], [8.807, 5.606, 13.766], [3.918, 1.471, 13.423], [5.667, 1.878, 20.167], [3.211, 4.469, 12.66], [9.149, 4.342, 20.235], [1.575, 9.785, 14.026], [2.349, 0.214, 17.922], [0.476, 3.18, 14.486], [8.011, 2.773, 14.55], [6.901, 1.107, 13.818], [2.006, 7.072, 16.748], [7.378, 4.697, 15.613], [10.445, 0.744, 14.808], [8.59, 10.085, 16.006]]}, "structure_after_r2SCAN": {"cell_angstrom": [10.5, 10.5, 29.0], "elements": "O O O O O Si Si O Si Si Si Si O O O O O O Si O O O Si O Si Si O Si Si O O O O O O Si O O O O Si O O O O Si Si Si O O O Si Si Si O O O O O O O Si O O O Si O O Si Si O O Hf Hf O Hf Hf O Hf O O O O O Hf O O O O Hf O O Hf Hf Hf Hf Hf O Hf O O Hf Hf O O O O O O O O Hf O O Hf O Hf O O O O O Hf O O Hf O O O O O Hf O O O O Hf O Hf O O O Hf O Lu O O Nd Lu O O O O O O O Lu O O Nd Lu Nd Nd O", "tags": "11100010101011010011110001001100010111001110101101010011110111000111000021212112221112111112212111112221211122222222222121111112212221112112122211111111111111111111", "positions_angstrom": [[7.358, 0.731, 9.56], [1.025, 7.896, 9.48], [8.015, 8.365, 12.167], [3.056, 2.138, 5.212], [9.836, 2.84, 7.504], [6.588, 8.017, 8.461], [7.82, 7.076, 13.113], [6.633, 6.939, 7.257], [2.586, 8.232, 9.174], [5.746, 5.693, 6.769], [3.169, 4.82, 11.071], [9.728, 3.36, 5.95], [9.346, 9.775, 10.415], [1.812, 2.538, 19.21], [7.892, 8.933, 8.306], [2.63, 3.46, 10.324], [4.562, 0.267, 6.379], [6.863, 2.815, 7.444], [5.709, 6.487, 11.158], [0.894, 2.353, 12.137], [7.669, 2.547, 11.572], [6.362, 7.28, 9.897], [1.737, 2.535, 6.045], [1.404, 1.349, 7.121], [3.181, 6.99, 6.624], [0.716, 6.31, 9.899], [0.522, 5.616, 8.454], [4.098, 9.515, 7.246], [9.247, 9.419, 11.986], [2.925, 1.026, 10.996], [2.936, 9.624, 8.397], [5.341, 8.984, 8.135], [10.031, 4.957, 6.075], [0.027, 8.556, 12.465], [1.696, 6.51, 6.223], [1.733, 2.157, 10.763], [3.344, 8.495, 10.564], [4.017, 9.824, 12.711], [3.284, 7.019, 8.259], [5.412, 4.876, 8.13], [4.11, 0.828, 12.047], [0.675, 1.736, 9.586], [4.698, 5.318, 10.698], [1.871, 3.975, 6.814], [2.162, 5.971, 10.576], [6.883, 3.196, 5.85], [3.983, 5.036, 16.26], [1.113, 8.458, 13.663], [3.531, 8.483, 6.123], [4.649, 3.924, 15.314], [0.426, 2.668, 5.089], [3.644, 8.342, 12.105], [5.512, 3.273, 8.244], [0.095, 1.511, 8.077], [10.054, 5.802, 10.86], [6.89, 6.004, 12.197], [0.75, 7.579, 14.942], [7.24, 10.438, 17.808], [6.562, 4.777, 5.72], [5.665, 0.929, 11.545], [8.962, 10.732, 12.898], [8.516, 10.192, 9.094], [9.449, 0.382, 7.979], [4.343, 6.039, 6.044], [8.344, 2.953, 5.242], [6.684, 1.802, 10.551], [5.67, 2.771, 9.756], [4.97, 7.473, 12.221], [0.892, 5.282, 6.915], [4.426, 1.811, 6.002], [4.299, 2.592, 7.426], [5.72, 2.302, 5.154], [7.29, 2.728, 23.149], [0.393, 3.866, 19.53], [2.037, 1.584, 23.568], [0.065, 9.318, 19.358], [3.789, 2.734, 23.148], [4.238, 10.306, 17.886], [8.907, 1.382, 17.702], [2.034, 6.838, 23.576], [0.286, 3.988, 21.57], [9.037, 9.277, 23.518], [5.554, 5.217, 19.912], [0.081, 10.729, 17.897], [5.569, 1.308, 18.345], [5.542, 1.584, 23.572], [5.656, 7.943, 19.693], [2.097, 4.991, 19.996], [3.915, 2.302, 17.901], [7.264, 3.845, 19.384], [9.14, 2.722, 19.235], [0.284, 6.513, 21.762], [3.785, 7.988, 23.146], [7.218, 9.29, 15.938], [9.038, 10.645, 22.04], [3.652, 3.661, 19.447], [5.452, 6.508, 18.297], [4.099, 4.864, 17.884], [0.17, 4.498, 16.006], [0.316, 5.127, 17.976], [9.035, 6.836, 23.579], [0.286, 2.73, 23.149], [5.538, 10.649, 22.043], [5.624, 10.471, 19.953], [5.537, 6.84, 23.576], [2.034, 9.977, 19.706], [2.366, 5.144, 15.91], [9.145, 5.713, 16.233], [7.289, 1.262, 21.751], [5.536, 4.026, 23.523], [9.038, 4.022, 23.532], [2.036, 10.651, 22.04], [2.034, 9.279, 23.512], [0.286, 9.239, 21.559], [7.288, 7.985, 23.148], [0.286, 1.266, 21.754], [9.036, 5.395, 22.057], [7.296, 3.985, 21.57], [5.533, 9.28, 23.518], [5.736, 10.293, 15.201], [3.788, 9.24, 21.56], [2.218, 1.628, 15.558], [9.135, 6.419, 18.213], [0.255, 7.818, 18.009], [7.207, 5.291, 17.921], [7.302, 9.11, 19.423], [7.232, 7.666, 14.558], [7.292, 9.234, 21.562], [3.786, 6.512, 21.763], [2.4, 9.472, 16.445], [3.79, 1.266, 21.756], [5.537, 5.4, 22.054], [2.039, 4.025, 23.524], [4.969, 6.346, 16.177], [8.914, 7.931, 19.611], [7.108, 2.534, 17.708], [0.285, 7.987, 23.146], [3.555, 7.502, 18.32], [3.931, 9.103, 19.416], [9.036, 1.579, 23.57], [7.201, 7.868, 17.544], [7.289, 6.512, 21.762], [2.034, 5.398, 22.052], [3.789, 3.988, 21.566], [3.423, 10.45, 14.897], [10.044, 2.67, 16.559], [2.492, 7.793, 13.063], [9.448, 4.161, 12.295], [2.813, 3.375, 14.184], [8.926, 10.482, 19.866], [8.868, 5.966, 13.607], [4.052, 1.71, 13.403], [5.566, 2.693, 19.805], [3.136, 4.632, 12.64], [9.007, 5.202, 19.879], [1.471, 10.029, 13.955], [2.224, 0.892, 17.656], [0.54, 3.734, 14.23], [8.006, 3.279, 14.31], [7.035, 1.411, 13.711], [1.906, 7.529, 16.732], [7.116, 5.157, 15.319], [10.564, 1.319, 14.413], [8.532, 10.795, 15.606]]}, "notes_on_the_results": {"known_limit": "Where our DFT code holds a lanthanide's 4f shell in the core, it uses pslibrary's PAW files with an added f projector. That projector was set by agreement with VASP, so a repeat in VASP isn't wholly independent. "}, "run_times": ["melt and quench of 2 cells with the learned potential PET-MAD, 64 runs (164 atoms): 2,451 to 6,297 s each on 4 vCPUs (AMD EPYC, Intel Xeon).", "r²SCAN relaxation in our DFT code, 128 runs (164 atoms): 128 to 1,250 s each on 16 vCPUs (AMD EPYC, Intel Xeon).", "HSE06 single point in our DFT code, 4 runs (164 atoms): 422 to 1,020 s each on 16 vCPUs (AMD EPYC, Intel Xeon)."]}